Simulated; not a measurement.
{"formula": "Ba4AgCuO6", "space_group": "Cmcm", "property": "shifts of the vibrations at Γ with pressure", "method": {"name": "harmonic modes at Γ, from force constants by perturbation theory in r²SCAN, in cells with 2% less and more volume, with the shape and atoms relaxed", "program": "The DFT code, with our own scripts for the modes and their slopes", "known_error": "In our tests on 14 insulators without moments, half of 62 measured slopes, all under 10 cm⁻¹ per GPa, were met within 0.4, and nine in ten within 1.1."}, "notes": ["A Grüneisen parameter is −d ln ν/d ln V, and a slope is that times the frequency over the bulk modulus, both at zero pressure and 0 K.", "In our tests, two codes' Grüneisen parameters differed by up to 0.15 for lines above 170 cm⁻¹, and mostly by up to 0.4 for those from 90 to 150, and none under 90 was compared. For a line near 90 cm⁻¹ that pressure softens fast, they were −5.9 and −4.4.", "Polar modes are taken at their transverse frequencies.", "The remaining notes are on the crystal's structure and ground state.", "The gap in r²SCAN is typically 20 to 30% too narrow, by our tests."], "values": {"highest_mode_slope_cm-1_per_GPa": 5.4, "highest_mode_gruneisen_parameter": 0.72, "least_gruneisen_parameter_of_modes_from_50_cm-1": 0.2, "modes": [{"frequency_cm-1": 60, "symmetry": "B1u", "allowed_in": "infrared", "gruneisen_parameter": 0.2, "slope_cm-1_per_GPa": 0.1, "kinetic_energy_and_motion": "Ba 72%"}, {"frequency_cm-1": 61, "symmetry": "Ag", "allowed_in": "Raman", "gruneisen_parameter": 1.0, "slope_cm-1_per_GPa": 0.8, "kinetic_energy_and_motion": "Ba 62%, Ag 33%"}, {"frequency_cm-1": 63, "symmetry": "Au", "allowed_in": "neither Raman nor infrared", "gruneisen_parameter": 0.8, "slope_cm-1_per_GPa": 0.7, "kinetic_energy_and_motion": "Ba 79%"}, {"frequency_cm-1": 65, "symmetry": "B1g", "allowed_in": "Raman", "gruneisen_parameter": 0.7, "slope_cm-1_per_GPa": 0.6, "kinetic_energy_and_motion": "Ba 68%, Ag 25%"}, {"frequency_cm-1": 80, "symmetry": "B1g", "allowed_in": "Raman", "gruneisen_parameter": 2.6, "slope_cm-1_per_GPa": 2.6, "kinetic_energy_and_motion": "Ba 97%"}, {"frequency_cm-1": 82, "symmetry": "B2u", "allowed_in": "infrared", "gruneisen_parameter": 1.1, "slope_cm-1_per_GPa": 1.2, "kinetic_energy_and_motion": "Ba 69%, Ag 23%"}, {"frequency_cm-1": 83, "symmetry": "B2g", "allowed_in": "Raman", "gruneisen_parameter": 1.8, "slope_cm-1_per_GPa": 1.8, "kinetic_energy_and_motion": "Ba 99%"}, {"frequency_cm-1": 90, "symmetry": "B1g", "allowed_in": "Raman", "gruneisen_parameter": 1.6, "slope_cm-1_per_GPa": 1.7, "kinetic_energy_and_motion": "Ba 97%"}, {"frequency_cm-1": 93, "symmetry": "B3u", "allowed_in": "infrared", "gruneisen_parameter": 1.1, "slope_cm-1_per_GPa": 1.3, "kinetic_energy_and_motion": "Ba 89%"}, {"frequency_cm-1": 93, "symmetry": "Au", "allowed_in": "neither Raman nor infrared", "gruneisen_parameter": 2.2, "slope_cm-1_per_GPa": 2.6, "kinetic_energy_and_motion": "Ba 92%"}, {"frequency_cm-1": 93, "symmetry": "B3g", "allowed_in": "Raman", "gruneisen_parameter": 1.4, "slope_cm-1_per_GPa": 1.7, "kinetic_energy_and_motion": "Ag 83%"}, {"frequency_cm-1": 94, "symmetry": "B2g", "allowed_in": "Raman", "gruneisen_parameter": 2.5, "slope_cm-1_per_GPa": 3.0, "kinetic_energy_and_motion": "Ba 99%"}, {"frequency_cm-1": 98, "symmetry": "B2u", "allowed_in": "infrared", "gruneisen_parameter": 2.2, "slope_cm-1_per_GPa": 2.7, "kinetic_energy_and_motion": "Ba 82%"}, {"frequency_cm-1": 99, "symmetry": "B1u", "allowed_in": "infrared", "gruneisen_parameter": 1.8, "slope_cm-1_per_GPa": 2.3, "kinetic_energy_and_motion": "Ag 71%, Ba 24%"}, {"frequency_cm-1": 109, "symmetry": "B3u", "allowed_in": "infrared", "gruneisen_parameter": 2.2, "slope_cm-1_per_GPa": 3.0, "kinetic_energy_and_motion": "Ba 100%"}, {"frequency_cm-1": 111, "symmetry": "B3g", "allowed_in": "Raman", "gruneisen_parameter": 2.2, "slope_cm-1_per_GPa": 3.1, "kinetic_energy_and_motion": "Ba 96%"}, {"frequency_cm-1": 113, "symmetry": "B1u", "allowed_in": "infrared", "gruneisen_parameter": 2.4, "slope_cm-1_per_GPa": 3.3, "kinetic_energy_and_motion": "Ba 76%"}, {"frequency_cm-1": 114, "symmetry": "B2g", "allowed_in": "Raman", "gruneisen_parameter": 2.1, "slope_cm-1_per_GPa": 2.9, "kinetic_energy_and_motion": "Ba 98%"}, {"frequency_cm-1": 117, "symmetry": "Ag", "allowed_in": "Raman", "gruneisen_parameter": 0.8, "slope_cm-1_per_GPa": 1.1, "kinetic_energy_and_motion": "Ba 90%"}, {"frequency_cm-1": 122, "symmetry": "B1g", "allowed_in": "Raman", "gruneisen_parameter": 2.5, "slope_cm-1_per_GPa": 3.8, "kinetic_energy_and_motion": "Ba 96%"}, {"frequency_cm-1": 123, "symmetry": "B2u", "allowed_in": "infrared", "gruneisen_parameter": 2.1, "slope_cm-1_per_GPa": 3.3, "kinetic_energy_and_motion": "Ba 43%, Ag 38%"}, {"frequency_cm-1": 126, "symmetry": "Ag", "allowed_in": "Raman", "gruneisen_parameter": 2.1, "slope_cm-1_per_GPa": 3.3, "kinetic_energy_and_motion": "Ag 52%, Ba 45%"}, {"frequency_cm-1": 131, "symmetry": "B2u", "allowed_in": "infrared", "gruneisen_parameter": 1.0, "slope_cm-1_per_GPa": 1.6, "kinetic_energy_and_motion": "Ba 83%"}, {"frequency_cm-1": 137, "symmetry": "B3g", "allowed_in": "Raman", "gruneisen_parameter": 0.9, "slope_cm-1_per_GPa": 1.6, "kinetic_energy_and_motion": "Ba 82%"}, {"frequency_cm-1": 140, "symmetry": "B1u", "allowed_in": "infrared", "gruneisen_parameter": 2.7, "slope_cm-1_per_GPa": 4.8, "kinetic_energy_and_motion": "Cu 48%, O 31%, Ba 21%; shifts CuO₄ groups"}, {"frequency_cm-1": 143, "symmetry": "B2g", "allowed_in": "Raman", "gruneisen_parameter": 3.3, "slope_cm-1_per_GPa": 5.9, "kinetic_energy_and_motion": "O 98%"}, {"frequency_cm-1": 150, "symmetry": "B3u", "allowed_in": "infrared", "gruneisen_parameter": 1.3, "slope_cm-1_per_GPa": 2.5, "kinetic_energy_and_motion": "Ag 65%, Ba 23%"}, {"frequency_cm-1": 150, "symmetry": "B1g", "allowed_in": "Raman", "gruneisen_parameter": 1.7, "slope_cm-1_per_GPa": 3.2, "kinetic_energy_and_motion": "Ag 50%, Ba 33%, O 17%"}, {"frequency_cm-1": 152, "symmetry": "B2u", "allowed_in": "infrared", "gruneisen_parameter": 2.5, "slope_cm-1_per_GPa": 4.7, "kinetic_energy_and_motion": "Cu 31%, Ba 30%, O 28%"}, {"frequency_cm-1": 154, "symmetry": "Ag", "allowed_in": "Raman", "gruneisen_parameter": 1.3, "slope_cm-1_per_GPa": 2.6, "kinetic_energy_and_motion": "Ba 99%"}, {"frequency_cm-1": 161, "symmetry": "B1u", "allowed_in": "infrared", "gruneisen_parameter": 2.7, "slope_cm-1_per_GPa": 5.4, "kinetic_energy_and_motion": "Ba 34%, O 32%, Cu 31%; shifts CuO₄ groups"}, {"frequency_cm-1": 167, "symmetry": "B3u", "allowed_in": "infrared", "gruneisen_parameter": 1.9, "slope_cm-1_per_GPa": 4.1, "kinetic_energy_and_motion": "Cu 48%, O 32%, Ba 20%; shifts CuO₄ groups"}, {"frequency_cm-1": 168, "symmetry": "Au", "allowed_in": "neither Raman nor infrared", "gruneisen_parameter": 2.2, "slope_cm-1_per_GPa": 4.6, "kinetic_energy_and_motion": "Cu 41%, O 31%, Ba 29%; shifts CuO₄ groups"}, {"frequency_cm-1": 185, "symmetry": "B1g", "allowed_in": "Raman", "gruneisen_parameter": 2.22, "slope_cm-1_per_GPa": 5.1, "kinetic_energy_and_motion": "O 91%"}, {"frequency_cm-1": 187, "symmetry": "B2u", "allowed_in": "infrared", "gruneisen_parameter": 0.95, "slope_cm-1_per_GPa": 2.2, "kinetic_energy_and_motion": "Cu 56%, O 24%, Ba 20%; shifts CuO₄ groups"}, {"frequency_cm-1": 200, "symmetry": "B2g", "allowed_in": "Raman", "gruneisen_parameter": 1.94, "slope_cm-1_per_GPa": 4.8, "kinetic_energy_and_motion": "O 99%; turns CuO₄ groups"}, {"frequency_cm-1": 207, "symmetry": "B1u", "allowed_in": "infrared", "gruneisen_parameter": 1.34, "slope_cm-1_per_GPa": 3.5, "kinetic_energy_and_motion": "O 82%"}, {"frequency_cm-1": 210, "symmetry": "B3u", "allowed_in": "infrared", "gruneisen_parameter": 1.82, "slope_cm-1_per_GPa": 4.8, "kinetic_energy_and_motion": "O 99%"}, {"frequency_cm-1": 214, "symmetry": "B2g", "allowed_in": "Raman", "gruneisen_parameter": 2.43, "slope_cm-1_per_GPa": 6.5, "kinetic_energy_and_motion": "O 98%; turns CuO₄ groups"}, {"frequency_cm-1": 215, "symmetry": "B2u", "allowed_in": "infrared", "gruneisen_parameter": 1.8, "slope_cm-1_per_GPa": 4.8, "kinetic_energy_and_motion": "O 83%"}, {"frequency_cm-1": 221, "symmetry": "B1g", "allowed_in": "Raman", "gruneisen_parameter": 2.24, "slope_cm-1_per_GPa": 6.2, "kinetic_energy_and_motion": "O 95%; turns CuO₄ groups"}, {"frequency_cm-1": 221, "symmetry": "Au", "allowed_in": "neither Raman nor infrared", "gruneisen_parameter": 2.19, "slope_cm-1_per_GPa": 6.0, "kinetic_energy_and_motion": "O 99%"}, {"frequency_cm-1": 223, "symmetry": "Ag", "allowed_in": "Raman", "gruneisen_parameter": 1.88, "slope_cm-1_per_GPa": 5.2, "kinetic_energy_and_motion": "O 93%"}, {"frequency_cm-1": 232, "symmetry": "B3g", "allowed_in": "Raman", "gruneisen_parameter": 1.9, "slope_cm-1_per_GPa": 5.5, "kinetic_energy_and_motion": "O 96%; turns CuO₄ groups"}, {"frequency_cm-1": 235, "symmetry": "B1g", "allowed_in": "Raman", "gruneisen_parameter": 1.7, "slope_cm-1_per_GPa": 5.0, "kinetic_energy_and_motion": "O 99%; turns CuO₄ groups"}, {"frequency_cm-1": 243, "symmetry": "B2u", "allowed_in": "infrared", "gruneisen_parameter": 1.69, "slope_cm-1_per_GPa": 5.1, "kinetic_energy_and_motion": "O 95%; bends CuO₄ groups"}, {"frequency_cm-1": 245, "symmetry": "B1u", "allowed_in": "infrared", "gruneisen_parameter": 1.38, "slope_cm-1_per_GPa": 4.2, "kinetic_energy_and_motion": "O 94%; bends CuO₄ groups"}, {"frequency_cm-1": 282, "symmetry": "Ag", "allowed_in": "Raman", "gruneisen_parameter": 1.59, "slope_cm-1_per_GPa": 5.6, "kinetic_energy_and_motion": "O 98%; turns CuO₄ groups"}, {"frequency_cm-1": 321, "symmetry": "B1u", "allowed_in": "infrared", "gruneisen_parameter": 0.6, "slope_cm-1_per_GPa": 2.4, "kinetic_energy_and_motion": "O 71%, Cu 28%; bends CuO₄ groups"}, {"frequency_cm-1": 322, "symmetry": "B3g", "allowed_in": "Raman", "gruneisen_parameter": 1.27, "slope_cm-1_per_GPa": 5.1, "kinetic_energy_and_motion": "O 93%"}, {"frequency_cm-1": 347, "symmetry": "B2u", "allowed_in": "infrared", "gruneisen_parameter": 0.71, "slope_cm-1_per_GPa": 3.1, "kinetic_energy_and_motion": "O 76%, Cu 23%; bends CuO₄ groups"}, {"frequency_cm-1": 362, "symmetry": "B1u", "allowed_in": "infrared", "gruneisen_parameter": 0.77, "slope_cm-1_per_GPa": 3.5, "kinetic_energy_and_motion": "O 84%, Cu 16%; bends CuO₄ groups"}, {"frequency_cm-1": 375, "symmetry": "B2u", "allowed_in": "infrared", "gruneisen_parameter": 0.97, "slope_cm-1_per_GPa": 4.6, "kinetic_energy_and_motion": "O 92%; bends CuO₄ groups"}, {"frequency_cm-1": 387, "symmetry": "B2g", "allowed_in": "Raman", "gruneisen_parameter": 0.77, "slope_cm-1_per_GPa": 3.7, "kinetic_energy_and_motion": "O 100%; bends CuO₄ groups"}, {"frequency_cm-1": 405, "symmetry": "B1g", "allowed_in": "Raman", "gruneisen_parameter": 0.86, "slope_cm-1_per_GPa": 4.4, "kinetic_energy_and_motion": "O 98%; bends CuO₄ groups"}, {"frequency_cm-1": 407, "symmetry": "Au", "allowed_in": "neither Raman nor infrared", "gruneisen_parameter": 0.75, "slope_cm-1_per_GPa": 3.8, "kinetic_energy_and_motion": "O 88%; bends CuO₄ groups"}, {"frequency_cm-1": 412, "symmetry": "B3u", "allowed_in": "infrared", "gruneisen_parameter": 0.78, "slope_cm-1_per_GPa": 4.0, "kinetic_energy_and_motion": "O 91%; bends CuO₄ groups"}, {"frequency_cm-1": 427, "symmetry": "Ag", "allowed_in": "Raman", "gruneisen_parameter": 0.95, "slope_cm-1_per_GPa": 5.0, "kinetic_energy_and_motion": "O 100%"}, {"frequency_cm-1": 441, "symmetry": "B3g", "allowed_in": "Raman", "gruneisen_parameter": 0.96, "slope_cm-1_per_GPa": 5.3, "kinetic_energy_and_motion": "O 100%; stretches Cu–O antisymmetrically"}, {"frequency_cm-1": 453, "symmetry": "B2u", "allowed_in": "infrared", "gruneisen_parameter": 0.77, "slope_cm-1_per_GPa": 4.4, "kinetic_energy_and_motion": "O 97%; stretches Ag–O"}, {"frequency_cm-1": 461, "symmetry": "Ag", "allowed_in": "Raman", "gruneisen_parameter": 0.79, "slope_cm-1_per_GPa": 4.5, "kinetic_energy_and_motion": "O 100%; stretches Ag–O"}, {"frequency_cm-1": 469, "symmetry": "B3u", "allowed_in": "infrared", "gruneisen_parameter": 0.98, "slope_cm-1_per_GPa": 5.8, "kinetic_energy_and_motion": "O 85%; stretches Ag–O"}, {"frequency_cm-1": 473, "symmetry": "B1g", "allowed_in": "Raman", "gruneisen_parameter": 0.95, "slope_cm-1_per_GPa": 5.6, "kinetic_energy_and_motion": "O 87%; stretches Ag–O"}, {"frequency_cm-1": 479, "symmetry": "Au", "allowed_in": "neither Raman nor infrared", "gruneisen_parameter": 1.08, "slope_cm-1_per_GPa": 6.4, "kinetic_energy_and_motion": "O 69%, Cu 31%; stretches Cu–O antisymmetrically"}, {"frequency_cm-1": 481, "symmetry": "B3u", "allowed_in": "infrared", "gruneisen_parameter": 1.02, "slope_cm-1_per_GPa": 6.2, "kinetic_energy_and_motion": "O 68%, Cu 31%; stretches Cu–O antisymmetrically"}, {"frequency_cm-1": 530, "symmetry": "B3g", "allowed_in": "Raman", "gruneisen_parameter": 0.65, "slope_cm-1_per_GPa": 4.3, "kinetic_energy_and_motion": "O 100%; stretches Cu–O symmetrically"}, {"frequency_cm-1": 532, "symmetry": "Ag", "allowed_in": "Raman", "gruneisen_parameter": 0.66, "slope_cm-1_per_GPa": 4.4, "kinetic_energy_and_motion": "O 100%; stretches Cu–O symmetrically"}, {"frequency_cm-1": 577, "symmetry": "B1u", "allowed_in": "infrared", "gruneisen_parameter": 0.76, "slope_cm-1_per_GPa": 5.5, "kinetic_energy_and_motion": "O 67%, Cu 33%; stretches Cu–O antisymmetrically"}, {"frequency_cm-1": 598, "symmetry": "B2u", "allowed_in": "infrared", "gruneisen_parameter": 0.72, "slope_cm-1_per_GPa": 5.4, "kinetic_energy_and_motion": "O 70%, Cu 30%; stretches Cu–O antisymmetrically"}], "bulk_modulus_GPa": 80, "percent_change_of_axes_for_1_percent_of_volume": {"a": 0.19, "b": 0.38, "c": 0.44}}, "structure": {"cell": {"a": 13.126, "b": 5.708, "c": 11.317}, "sites": [["Ag", "4c", 0, 0.4267, 0.25], ["Ba", "8e", 0.3529, 0, 0], ["Ba", "8g", 0.1434, 0.9415, 0.25], ["Cu", "4a", 0, 0, 0], ["O", "8e", 0.1445, 0, 0], ["O", "8f", 0, 0.2509, 0.6015], ["O", "8g", 0.1599, 0.4194, 0.25]], "relaxed_in": "r²SCAN", "starting_structure": "a guess, made by putting other elements into another crystal's structure, and relaxing or resizing it with learned potentials"}, "ground_state": {"method": "r²SCAN", "program": "dft", "energy_above_hull_meV_per_atom": 0, "magnetic_order": "none"}, "notes_on_the_results": {"notes": ["A separate calculation of its harmonic spectrum, by frozen waves, found no imaginary mode at its own wavevectors."]}, "run_times": {"this_property": ["r²SCAN relaxation in a fixed cell, 6 runs (24 atoms, 120 k-points): from 19 s (2 steps) to 30 s (4 steps) on 16 vCPUs (AMD EPYC), summing to 2.4 min.", "r²SCAN DFPT Γ-point phonons with their ground state, 3 runs (24 atoms, 40 k-points): 1.9 to 2.1 min each on 16 vCPUs (Intel Xeon), summing to 6.0 min.", "Together these used 2.2 vCPU-hours."]}}